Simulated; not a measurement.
{"formula": "PbUV2O9", "space_group": "P2_1/c", "property": "spin–orbit splittings at the band edges", "method": {"name": "r²SCAN with spin–orbit coupling", "program": "dft", "known_error": "In our tests on 11 semiconductors with no atom heavier than tellurium, r²SCAN's split-off energies were typically 5% under the measured ones (in Carrier and Wei, arXiv:cond-mat/0403409), while its gaps are usually too narrow, and its spin splittings have had only one test against measurement (Sakano et al., arXiv:1205.3005)."}, "notes": ["The bands, and so the gap, were made self-consistent with spin–orbit coupling, with no atom moved.", "The crystal has an inversion, which with time reversal keeps every level twofold, so no band's spins are split.", "Coordinates of k are in the reciprocal axes of the conventional cell.", "The remaining notes are on the crystal's structure and ground state.", "Where empty 5f levels set the gap, that in r²SCAN can be far narrower than a hybrid functional's, and we haven't tested it against measurement.", "With spin–orbit coupling a gap in r²SCAN is usually too narrow, so it needn't be nearer the real one than the gap without."], "caution": "The crystal's structure or ground state is in some doubt; see the notes after the results.", "values": {"r²SCAN_gap_without_the_coupling_eV": 2.47, "r²SCAN_gap_with_the_coupling_eV": 2.2, "valence_top_at": "near k = (0.42, 0, −0.25)", "conduction_bottom_at": "near k = (0.5, 0.33, 0)", "valence_spin_splitting_meV": 0, "valence_spin_splitting_coefficient_α_eV_Å": 0, "conduction_spin_splitting_meV": 0, "conduction_spin_splitting_coefficient_α_eV_Å": 0}, "structure": {"cell": {"a": 6.934, "b": 9.677, "c": 13.418, "beta": 118.65}, "sites": [["Pb", "4e", 0.1588, 0.1869, 0.4657], ["U", "4e", 0.2721, 0.5044, 0.7289], ["V", "4e", 0.2361, 0.5384, 0.3301], ["V", "4e", 0.3156, 0.7258, 0.0351], ["O", "4e", 0.0045, 0.6131, 0.229], ["O", "4e", 0.1188, 0.096, 0.8602], ["O", "4e", 0.1337, 0.6032, 0.9673], ["O", "4e", 0.1733, 0.1184, 0.114], ["O", "4e", 0.2095, 0.6954, 0.6123], ["O", "4e", 0.3621, 0.6447, 0.4527], ["O", "4e", 0.3837, 0.6251, 0.8439], ["O", "4e", 0.4096, 0.0058, 0.7792], ["O", "4e", 0.4348, 0.1552, 0.3755]], "relaxed_in": "r²SCAN", "starting_structure": "a calculated one from the Materials Project"}, "ground_state": {"method": "r²SCAN", "program": "dft", "energy_above_hull_meV_per_atom": 0, "magnetic_order": "none"}, "notes_on_the_results": {"notes": ["Without the coupling, neither edge is a threefold level that lies clear of the other bands, so no split-off energy is given.", "The remaining notes are on the crystal's structure and ground state.", "The ground state's band edges weren't searched for again with spin–orbit coupling, so its gap with that may be too wide."]}, "run_times": {"this_property": ["r²SCAN+SOC single point with band energies (52 atoms, 12 k-points, with a search for the band edges over many further k-points): 1.8 min on 16 vCPUs (Intel Xeon)."]}}